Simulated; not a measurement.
{"formula": "Na2SrZnSb2", "space_group": "Pmc2_1", "property": "refractive index and optical absorption", "method": {"name": "r²SCAN+rVV10 by independent particles, moved to HSE06's gap, without excitons, local fields, phonons or spin–orbit coupling", "program": "dft", "known_error": "In our tests on 54 crystals with direct gaps over 1.2 eV, it missed the refractive index measured below the gap by 3% on average, while Abbe numbers were about a quarter too high, and absorption near the edge was often only half the measured."}, "notes": ["If p, d or f levels of Sb form a band edge, spin–orbit coupling mixes them, which can brighten a weak or forbidden transition, though not one that parity forbids, and can shrink the spread between polarisations.", "The remaining notes are on the crystal's structure and ground state.", "The ground state's two gaps alone don't show whether spin–orbit coupling has inverted the bands.", "With spin–orbit coupling a gap in r²SCAN+rVV10 is usually too narrow, unless the bands are inverted, so it needn't be nearer the real one than the gap without."], "caution": "Some of these results are doubtful; see the notes after them.", "structure": {"cell": {"a": 4.673, "b": 8.836, "c": 7.993}, "sites": [["Na", "2a", 0, 0.158, 0], ["Na", "2b", 0.5, 0.077, 0.3244], ["Sr", "2a", 0, 0.4496, 0.3492], ["Zn", "2b", 0.5, 0.3204, 0.6994], ["Sb", "2a", 0, 0.1708, 0.6188], ["Sb", "2b", 0.5, 0.3739, 0.0658]], "relaxed_in": "r²SCAN+rVV10", "starting_structure": "a calculated one, made by putting other elements into a structure from the Materials Project or the Crystallography Open Database and relaxing it with the learned potential PET-OMat"}, "values": {"refractive_index_at_long_wavelengths": 3.26, "electronic_permittivity": 10.6, "refractive_index_at_589_nm": 4.11, "refractive_index_at_589_nm_by_polarisation": {"along a": 4.43, "along b": 3.89, "along c": 3.99}, "birefringence_at_long_wavelengths": 0.149, "birefringence_at_589_nm": 0.539, "abbe_number": null, "onset_of_direct_absorption_at_1_per_μm_eV": 0.82, "onset_above_band_gap_eV": 0.19, "onset_of_direct_absorption_at_10_per_μm_eV": 2.12, "direct_absorption_at_589_nm_per_μm": 9.5, "efficiency_of_an_ideal_solar_cell_0.5_μm_thick_by_direct_absorption_percent": 17.8}, "ground_state": {"method": "r²SCAN+rVV10", "program": "dft", "energy_above_hull_meV_per_atom": 0, "magnetic_order": "none"}, "notes_on_the_results": {"notes": ["Every transition is moved up by 0.21 eV, which makes the least direct gap 0.63 eV, as in HSE06. That is also its band gap.", "The transition across r²SCAN+rVV10's least direct gap, at Γ, is weak: its Kane energy 2|p|²/m is 0.74 eV, as a mean over polarisations (2.2 along a, 0.00 along b and 0.00 along c). The first transition at that point whose mean Kane energy is 1 eV or more lies 0.07 eV higher.", "Some polarisation reaches 1 per μm at 0.73 eV, and at 0.96 eV all of them do, a spread of 0.23 eV. By axis, it is first reached at 0.96 eV along a, 0.94 eV along b and 0.73 eV along c.", "Up to 8 eV, the mean ε₂, smoothed by 0.1 eV, has a peak of 17 at 3.1 eV.", "Light of 589 nm lies above the direct gap, so the index there is the real part of a complex one, which we haven't tested and which can change fast with the wavelength. The mean index rises by 0.4535 from 656 to 486 nm, for an Abbe number of 6.9, which doesn't count, since the crystal absorbs at or near those wavelengths.", "Sunlight (AM1.5G) offers 61.3 mA/cm² above the band gap of 0.63 eV, of which a film 500 nm thick on a mirror, with no reflection at its front, absorbs 54.2. With only the radiative loss of a perfect absorber with that gap, a film's efficiency would be 17.8%.", "Spin–orbit coupling, which is left out, narrows the least direct gap by 0.20 eV, and may move the onsets by as much. The absorption at 589 nm could then be much stronger. A solar cell's efficiency could be far from this one.", "The onsets share the error of HSE06's gap. In our tests on 27 semiconductors to which it gave under 1 eV, HSE06 missed the measured gap by 0.2 eV on average.", "The remaining notes are on the crystal's structure and ground state.", "In r²SCAN+rVV10, a gap as narrow as this crystal's is often half the real one, or less."]}, "run_times": {"this_property": ["HSE06 single point with band energies (12 atoms, 54 k-points, bands at 3 k-points): 42 s on 16 vCPUs (Intel Xeon).", "r²SCAN+rVV10 single point with independent-particle optics (12 atoms, 108 k-points, 140 bands, k·p interpolation between the k-points): 2.1 min on 4 vCPUs (Intel Xeon).", "r²SCAN+rVV10 single point with independent-particle optics (12 atoms, 108 k-points, 1 k-point for the optics, 26 empty bands): 78 s on 4 vCPUs (Intel Xeon).", "Together these used 25 vCPU-minutes."]}}